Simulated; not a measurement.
{"formula": "Nd2Ti3O8Cl2", "space_group": "Pbcn", "property": "Bader charges", "method": {"name": "r²SCAN, with Bader's analysis of the density", "program": "our DFT code", "known_error": "In our tests on ten compounds of lanthanides with 4f in the core, our DFT code's charge on the lanthanide was 0.03 to 0.08 e higher than VASP's, and no other element's differed by more."}, "notes": ["Sites are numbered by element in the order of the structure's list, and are given only where an element's atoms differ by 0.05 e or more.", "A Bader charge is not an oxidation state: in a salt it's usually smaller, and in an alloy it also counts how the atoms share the space.", "Our own script averages the atoms' charges, and gives any maximum of the density on a bond between two like atoms of a non-metal or metalloid to those atoms.", "The remaining notes are on the crystal's structure and ground state.", "Nd is calculated as trivalent, with its 4f electrons held in the core, so their moment and levels are left out. Its PAW file is pslibrary's, regenerated with an added f projector that was set by agreement with VASP.", "The gap in r²SCAN is usually too narrow, but the 4f levels that are left out, above all Pr's and Tb's, can really lie inside a wide gap, and make the real one narrower still."], "structure": {"cell": {"a": 14.837, "b": 11.582, "c": 5.028}, "sites": [["Nd", "8d", 0.1627, 0.1369, 0.0225], ["Ti", "4c", 0, 0.592, 0.25], ["Ti", "8d", 0.1623, 0.4227, 0.1291], ["O", "8d", 0.0765, 0.455, 0.4379], ["O", "8d", 0.0812, 0.3177, 0.9261], ["O", "8d", 0.2205, 0.2986, 0.2508], ["O", "8d", 0.2368, 0.4689, 0.8284], ["Cl", "8d", 0.0766, 0.1031, 0.5178]], "relaxed_in": "r²SCAN", "starting_structure": "a calculated one from the Materials Project"}, "values": {"mean_charges_e": {"Nd": 2.25, "Ti": 2.31, "O": -1.24, "Cl": -0.75}, "charges_of_unlike_sites_e": {"O1": -1.29, "O2": -1.2, "O3": -1.2, "O4": -1.27}, "mean_basin_volumes_Å3": {"Nd": 16.6, "Ti": 7.0, "O": 13.7, "Cl": 25.9}}, "ground_state": {"method": "r²SCAN", "program": "our DFT code", "energy_above_hull_meV_per_atom": 0, "magnetic_order_without_4f_moments": "none"}, "run_times": {"this_property": ["Our DFT code, r²SCAN single point with Bader charges (60 atoms, 60 k-points): 62 s on 16 vCPUs (AMD EPYC)."]}}